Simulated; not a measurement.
{"formula": "MgGaAlO4", "space_group": "P4_122", "property": "orbital make-up of the electronic states", "method": {"name": "r²SCAN, with Löwdin's projections of the states", "program": "our DFT code", "known_error": "In our tests on 61 crystals, our DFT code and VASP agreed within 0.05 eV on a centre and 1 point on a share nine times in ten, but another choice of orbitals often changes a share by 10 to 60% of itself, and typically moves a centre by 0.1 eV, or by 0.3 for an early metal's d and 0.7 for a metal's p."}, "notes": ["Our DFT code projects the states on free atoms' orbitals, made orthogonal by Löwdin's method, and our own script averages over energy, so counts and shares are approximate.", "A shell's centre is the mean energy of the middle 80% of its filled states, over all its element's atoms, and its marks are the means around their 10% and 90% points. Its count includes its share of the bonds, so a formally empty shell has one too.", "What a shell has below the lowest energy that is counted, as in the 2s bands of N, O and F, is left out, so its count can be short.", "Energies are from the valence-band top, and states are counted down to −12 eV, or −17 for Ga 4s. A shell may have gaps between its marks, so its centre is a mean and needn't be a level. Weight in a distant band can pull a mark far out, and the centre too.", "The shares of the highest filled and the lowest empty state are means over any states that are degenerate with them. Those within 0.3 eV can differ, since a flatter band nearby can outweigh that state.", "The remaining notes are on the crystal's structure and ground state.", "The gap in r²SCAN is typically 20 to 30% too narrow, by our tests."], "caution": "Some of these results are doubtful; see the notes after them.", "values": {"filled_shells": {"Ga 4s": {"electrons_per_atom": 0.5, "centre_eV": -5.43, "lower_mark_eV": -6.4, "upper_mark_eV": -3.3}, "Ga 4p": {"electrons_per_atom": 0.8, "centre_eV": -3.29, "lower_mark_eV": -5.1, "upper_mark_eV": -1.6}, "Al 3p": {"electrons_per_atom": 0.7, "centre_eV": -3.38, "lower_mark_eV": -5.1, "upper_mark_eV": -1.6}, "O 2p": {"electrons_per_atom": 5.2, "centre_eV": -2.09, "lower_mark_eV": -4.9, "upper_mark_eV": -0.4}}, "shares_within_0.3_eV_of_the_valence_band_top_percent": {"O 2p": 97, "the rest": 2}, "shares_within_0.3_eV_of_the_conduction_band_bottom_percent": {"Ga 4s": 36, "O 2p": 10, "Ga 4p": 1, "Al 3p": 1, "the rest": 52}, "shares_of_the_highest_filled_state_percent": {"O 2p": 98, "the rest": 2}, "shares_of_the_lowest_empty_state_percent": {"Ga 4s": 37, "O 2p": 6, "the rest": 56}}, "structure": {"cell": {"a": 5.769, "c": 8.107}, "sites": [["Mg", "4a", 0, 0.2483, 0], ["Ga", "4c", 0.254, 0.254, 0.375], ["Al", "4b", 0.5, 0.2478, 0], ["O", "8d", 0.0183, 0.2653, 0.7474], ["O", "8d", 0.2648, 0.4854, 0.985]], "relaxed_in": "r²SCAN", "starting_structure": "a calculated one from the Open Quantum Materials Database"}, "ground_state": {"method": "r²SCAN", "program": "our DFT code", "energy_above_hull_meV_per_atom": 0, "magnetic_order": "none"}, "notes_on_the_results": {"notes": ["The rest of the states lies in shells that aren't named, such as most elements' outer s, or in no orbital, as between the atoms. At the conduction-band bottom it is so large that the named shells are a poor description. Most metals' empty p shells aren't projected on, so their neighbours' counts and shares take in part of that weight."]}, "run_times": {"this_property": ["Our DFT code, r²SCAN single point with density of states (28 atoms, 75 k-points, 700-point k-mesh for the density of states): 44 s on 16 vCPUs (AMD EPYC)."]}}